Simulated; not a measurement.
{"title": "Ordered monolayers of R–NH₂ (R = butyl) on bare monoclinic WO₃(001)", "method": "Plane-wave PAW DFT in VASP 6.6.1, at 0 K with no vibrations. rev-vdW-DF2 relaxed the structures, and r²SCAN+rVV10, optB88-vdW and BEEF-vdW are single points on those. The three vdW-DFs use VASP's recommended PAW datasets at 500 eV, and r²SCAN+rVV10 harder ones at 600 eV. The single points have real-space projectors, a dipole correction and on a metal a finer mesh of k-points than the relaxations. Smearing is Gaussian, of 0.15 eV on a metal and otherwise 0.03, and energies are extrapolated to none. At each density, rigid molecules with extended chains were packed from random starts, the learned potential PET-MAD-S with D3 relaxed and varied the best of those, and DFT relaxed the lowest few. The free molecule is the lowest of up to four conformers, with its chain extended. A second search on the potential began from the lowest arrangements of the heads and their protons that it had found with ethyl tails.", "known_errors": "This kind of calculation missed our marks against measured monolayers, each of which was compared at its measured density, or else at the one with the lowest energy per molecule. For 33 layers the change of work function was off by 0.5 to 0.6 eV (69 to 87%, by the functional), mostly too negative, which is about as poor as guessing one value. Only 8 of those were measured from a clean face, and there rev-vdW-DF2 was off by 0.4 eV (56%). The tilts of 22 were off by 23° (109%), mostly too large. The thicknesses of 13 were off by 18%, and the densities of 18 by 19%, both mostly too small. The energies are unchecked. A second, harder search of 55 random layers found a packing over 0.1 eV lower for 3 of them, by up to 0.3 eV (16%). It moved their changes of work function, which depend strongly on the packing, by about 0.14 eV (12%) on average, and by up to 1.6 eV. Finer k-points moved 16 layers' energies by at most 0.02 eV (0.3% on average). The layer is a perfect crystal with at most three molecules in its cell, on a flat face. So small a cell can space the heads unevenly, which overstates a layer's crowding. A real layer has disordered chains, domains and pinholes, and may rebuild the face, as thiolates do on Cu, Ag and Au by binding adatoms. The search started from the stated form of the head, with acidic protons free to move, so another form may be lower. No barrier to forming the layer, or to its falling apart, was calculated. The energies leave out the entropy that a gas loses on binding, and any solvent, so they don't by themselves say which density forms. ", "face": {"name": "bare monoclinic WO₃(001)", "made": "The slab was cut from the bulk crystal, with 4 layers of octahedra, of which the lowest 2 are held. Half of the outer W keep their upright O. Its back is bare and relaxed. It keeps the lattice constants of r²SCAN+rVV10, and was relaxed again in each layer's own cell.", "caveat": "The crystal's relaxed lattice is up to 2.5% from the measured one (Acta Cryst. B 25, 1420), and the slab's W planes lie 3 to 4% further apart than in that relaxed crystal."}, "molecule": {"formula": "C₄H₁₁N", "smiles": "NCCCC", "R": "butyl"}, "equation": "R–NH₂ → RNH₂*", "notation": "* marks what is on the face, and a negative energy is downhill from the clean face and the gas. A tilt is from the face's normal, and the thickness runs from the clean face's highest atom to each molecule's highest, both other than H, and is averaged over the cell's molecules. The change of work function is that of the vacuum level over the face, against that under the slab. It leaves out band bending.", "layers": [{"molecules_per_nm²": 3.69, "area_per_molecule_Å²": 27.1, "molecules_in_the_cell": 2, "k_points": "2×2", "energy_of_the_equation_per_molecule_eV": {"rev-vdW-DF2": -1.82, "r²SCAN+rVV10": -1.9, "optB88-vdW": -2.01, "BEEF-vdW": -1.36}, "energy_per_area_in_rev-vdW-DF2_eV_per_nm²": -6.7, "change_of_work_function_eV": {"rev-vdW-DF2": -2.13, "r²SCAN+rVV10": -2.15, "optB88-vdW": -2.14, "BEEF-vdW": -2.1}, "tilt_of_each_tail_degrees": [36, 38], "thickness_Å": 4.1, "gauche_bonds_within_the_cell's_tails": 0, "each_molecule's_bonds_to_the_face_Å": ["N–W 2.34", "N–W 2.34"], "packings_relaxed_with_the_potential": 240, "DFT's_other_packings_above_it_eV_per_molecule": [0.08, 0.11]}, {"molecules_per_nm²": 1.84, "area_per_molecule_Å²": 54.2, "molecules_in_the_cell": 1, "k_points": "2×2", "energy_of_the_equation_per_molecule_eV": {"rev-vdW-DF2": -1.79, "r²SCAN+rVV10": -1.92, "optB88-vdW": -1.98, "BEEF-vdW": -1.29}, "energy_per_area_in_rev-vdW-DF2_eV_per_nm²": -3.3, "change_of_work_function_eV": {"rev-vdW-DF2": -1.33, "r²SCAN+rVV10": -1.34, "optB88-vdW": -1.33, "BEEF-vdW": -1.31}, "tilt_of_each_tail_degrees": [66], "thickness_Å": 2.3, "gauche_bonds_within_the_cell's_tails": 0, "each_molecule's_bonds_to_the_face_Å": ["N–W 2.35"], "packings_relaxed_with_the_potential": 218, "DFT's_other_packings_above_it_eV_per_molecule": [0.0, 0.02]}], "between_the_densities": {"molecules_per_nm²_with_the_lowest_energy_per_molecule": {"rev-vdW-DF2": 3.69, "r²SCAN+rVV10": 1.84, "optB88-vdW": 3.69, "BEEF-vdW": 3.69}, "one_density_is_within_0.05_eV_of_the_lowest_in_every_method": true, "energy_of_each_added_molecule_eV": {"from 1.84 to 3.69 per nm²": {"rev-vdW-DF2": -1.9, "r²SCAN+rVV10": -1.9, "optB88-vdW": -2.0, "BEEF-vdW": -1.4}}, "note": "An added molecule's energy is a small difference between two layers, which magnifies their errors several times."}, "structure_of_one_layer": {"molecules_per_nm²": 3.69, "cell_Å": [[5.187, 5.208, 0.0], [-5.229, 5.208, 0.0], [0.0, 0.0, 42.0]], "atoms_Å": ["O -0.80 6.32 1.00 held", "O -1.10 1.44 1.01 held", "O 2.88 4.85 2.70 held", "O -2.56 7.49 2.78 held", "O -4.86 5.13 2.78 held", "W 4.05 6.33 2.66 held", "W -1.08 6.26 2.66 held", "O -2.29 4.81 2.75 held", "O 0.05 7.77 3.19 held", "W -3.74 3.76 3.41 held", "W 1.56 3.66 3.41 held", "O 0.37 5.11 3.17 held", "O 2.63 7.51 3.17 held", "O 0.11 2.53 3.24 held", "O 4.07 5.95 4.96 held", "O -1.42 6.23 4.98 held", "O 1.92 3.69 5.10 held", "O -3.69 4.07 5.10 held", "O 0.40 7.39 6.67 held", "O -2.21 2.54 6.73 held", "O 0.05 4.71 6.72 held", "W -1.01 6.20 6.66 held", "W -1.07 1.10 6.66 held", "O 0.46 2.13 6.73 held", "O 2.63 5.15 7.22 held", "W 1.60 3.62 7.29 held", "W -3.71 3.69 7.29 held", "O -0.02 9.96 7.22 held", "O -2.19 7.70 7.23 held", "O -2.53 5.11 7.28 held", "O -0.68 6.24 8.86 held", "O -0.98 1.37 8.87 held", "O 1.51 8.44 9.00", "O 1.19 3.58 9.01", "O 3.12 4.65 10.53", "O -2.56 7.26 10.60", "O -4.63 5.12 10.61", "W 4.23 6.13 10.59", "W -1.03 6.19 10.60", "O -2.03 4.60 10.63", "O 0.03 7.74 11.12", "W 1.61 8.75 11.16", "W 1.58 3.59 11.16", "O 0.55 5.14 11.13", "O 2.68 7.23 11.13", "O 0.09 2.48 11.21", "O 4.23 5.73 12.74", "O -1.35 6.13 12.75", "O 2.06 3.55 12.86", "O -3.55 3.94 12.88", "O 0.60 7.21 14.43", "O -1.97 2.46 14.47", "O 0.18 4.54 14.46", "W -0.86 6.06 14.47", "W 4.26 6.13 14.48", "O 0.68 1.92 14.53", "O 2.74 5.07 15.02", "W 1.75 3.45 15.04", "W 1.66 8.75 15.04", "O 0.11 9.80 15.07", "O -1.94 7.61 15.09", "O -2.39 5.03 15.11", "O 1.72 8.25 16.72", "O 1.29 3.45 16.74", "N -0.93 1.38 16.77", "C -1.04 0.29 17.77", "C -0.99 0.81 19.21", "C 0.40 1.28 19.63", "C 0.44 1.81 21.07", "H -0.09 1.95 16.95", "H -1.73 2.02 16.90", "H -0.22 -0.43 17.59", "H -1.99 -0.24 17.57", "H -1.73 1.63 19.32", "H -1.32 0.00 19.89", "H 0.76 2.07 18.95", "H 1.10 0.44 19.52", "H -0.22 2.68 21.19", "H 0.11 1.04 21.78", "H 1.46 2.12 21.36", "N -0.36 6.02 16.76", "C -1.44 5.97 17.77", "C -0.91 6.02 19.21", "C -0.33 7.39 19.59", "C 0.23 7.43 21.01", "H 0.25 5.19 16.90", "H 0.24 6.84 16.93", "H -2.01 5.04 17.61", "H -2.13 6.81 17.58", "H -1.73 5.77 19.90", "H -0.14 5.23 19.34", "H -1.13 8.14 19.48", "H 0.46 7.68 18.88", "H -0.55 7.17 21.75", "H 1.05 6.70 21.13", "H 0.62 8.42 21.26"]}, "run_times": ["rev-vdW-DF2 relaxation of a molecule in VASP, with the learned potential PET-MAD-S choosing the steps, 2 runs (16 atoms): 189 to 276 s each on 32 vCPUs (AMD EPYC).", "single points of a molecule in VASP, in rev-vdW-DF2, optB88-vdW, BEEF-vdW (16 atoms): 224 s on 32 vCPUs (AMD EPYC).", "single points of a molecule in VASP, in r²SCAN+rVV10 (16 atoms): 197 s on 32 vCPUs (Intel Xeon).", "search over packings with the learned potential PET-MAD-S and D3, 6 runs (84 to 96 atoms): 439 to 959 s each on 32 vCPUs (AMD EPYC, Intel Xeon).", "rev-vdW-DF2 relaxation in VASP, with the learned potential PET-MAD-S choosing the steps, 9 runs (64 to 96 atoms): 776 to 2,707 s each on 32 vCPUs (AMD EPYC, Intel Xeon).", "single points in VASP, in rev-vdW-DF2, optB88-vdW, BEEF-vdW, 3 runs (64 to 96 atoms): 479 to 814 s each on 32 vCPUs (AMD EPYC, Intel Xeon).", "single points in VASP, in r²SCAN+rVV10, 3 runs (64 to 96 atoms): 677 to 1,144 s each on 32 vCPUs (AMD EPYC, Intel Xeon).", "single points in VASP, in rev-vdW-DF2, with spin, 2 runs (80 to 96 atoms): 394 to 651 s each on 32 vCPUs (AMD EPYC).", "search over packings with the learned potential PET-MAD-S and D3, 6 runs (74 to 80 atoms): 608 to 858 s each on 16 vCPUs (AMD EPYC)."]}